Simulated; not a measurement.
{"title": "The resistivity that dilute Se adds to Cu", "method": "Plane-wave PAW DFT in our DFT code, at 570 eV with a Fermi–Dirac smearing of 0.1 eV. In a small cell of 64 sites, r²SCAN relaxed each defect from one or more shaken starts with no symmetry, and the lowest end was searched for lower electronic and magnetic states in each functional but LAK, which is run without spin, and only where r²SCAN finds no moment. A moment that gains under 0.01 eV is dropped. That form, and up to two within 0.2 eV of it, were then relaxed with their symmetry held in a large cell of 216 sites at the crystal's own lattice, which chose between them. The resistivity is that of a lone defect in the infinite metal, to all orders in the large cell's self-consistent potential (on 4×4×4 k-points), and is averaged over its equivalent sites and orientations. One at.% is one defect for each 100 of the crystal's atoms. PBEsol, RPBE and LAK take the same structure, scaled to their own volume of the crystal. It's the cold, dilute limit, with no phonons, clusters or Kondo effect, and with no spin–orbit coupling unless that is named.", "our tests": "In our r²SCAN tests on about ten symmetric defects in six good metals, a denser mesh or a smearing of 0.04 eV changed the resistivity by at most 2%, and a cell of half the size by at most 4% (or 5% for one very weak scatterer). On 28 impurities' places, about twice as many fresh starts of the same kinds found nothing lower by more than about 0.01 eV, but other kinds of start often did. The functionals' spread is no bound on the error. Where H, B, C, N, O, F, P, S, Cl or Ar stands for a host atom, it was also searched from farther off that site. That found a lower form or pair at about one site in five, as their records say. Other guests had that search only in a few roomy hosts. About 600 of the searched sites also had a wider search in VASP, which led to a still lower form or pair at about 4% of them, so some of the rest probably have one too.", "lab check": "This method passed its lab check on elemental metals. The main method differed from the measured residual resistivities of 67 solutes and vacancies, in 12 elemental metals, by 30% on average, where our limit for passing is 35%. The 6 vacancies were off by a factor of 1.6 on average (5 too high), and the 12 solutes in cobalt by a factor of 1.6 on average (11 too low). The worst was a magnetic solute, too low by a factor of 4.9 in r²SCAN, but within a quarter in three other functionals. The main method differed from 6 less certain values, among them Ru's only two, by a factor of 2.3 on average. We found no measurement for Rh, Ir or a compound.", "host": {"formula": "Cu", "structure": "fcc", "space group": "Fm-3m (225)", "a, b and c in r²SCAN, Å": [3.576, 3.576, 3.576]}, "defects": [{"defect": "Se on the Cu site", "the added resistivity in the dilute limit, in µΩ·cm per at.%, as a mean over directions": {"r²SCAN": 8.67, "PBEsol": 8.56, "RPBE": 8.8, "LAK": 8.89}, "the methods' range, as % of their mean": 4, "that resistivity from the small cell, in r²SCAN": {"relaxed": 8.63, "with the host's atoms left on their sites": 8.69}, "the relaxed defect, in r²SCAN": {"nearest atoms' distances from it, Å (and those of their sites in the perfect crystal)": ["12 Cu at 2.60 (2.53)"], "largest move of a host atom, Å": 0.07, "swelling of the crystal at a fixed number of sites, Å³, from the stress": 7.9, "Bader charge, e": -0.54}, "search": {"starts": 1}}], "series": ["The resistivity of Se in place of an atom in conductors for wiring", "The resistivity of foreign atoms on the Cu site of Cu"], "structures, in r²SCAN": {"crystal": {"primitive vectors, Å": [[0.0, 1.7879, 1.7879], [1.7879, 0.0, 1.7879], [1.7879, 1.7879, 0.0]], "atoms, Å": ["Cu 0 0 0"], "supercell, in primitive vectors": [[6, 0, 0], [0, 6, 0], [0, 0, 6]]}, "Se on the Cu site": {"place in the crystal, Å": [0.0, 0.0, 0.0], "nearest atoms, from there": ["Se 0 0 0", "Cu 1.836 1.836 0", "Cu -1.836 -1.836 0", "Cu 1.836 0 1.836", "Cu 0 -1.836 1.836", "Cu -1.836 0 -1.836", "Cu 0 1.836 -1.836", "Cu 0 1.836 1.836", "Cu -1.836 0 1.836", "Cu -1.836 1.836 0", "Cu 0 -1.836 -1.836", "Cu 1.836 0 -1.836", "Cu 1.836 -1.836 0", "Cu 0 0 3.605", "Cu 0 3.605 0", "Cu -3.605 0 0", "Cu 3.605 0 0", "Cu 0 -3.605 0", "Cu 0 0 -3.605"]}}, "run_times": ["r²SCAN relaxation of the perfect crystal in our DFT code (1 atoms): 4 s on 8 vCPUs (AMD EPYC).", "r²SCAN relaxations from several starts, without symmetry, in our DFT code (64 atoms): 562 s on 16 vCPUs (AMD EPYC).", "r²SCAN search for lower electronic states in our DFT code (64 atoms): 536 s on 16 vCPUs (Intel Xeon 6975P-C).", "PBEsol stresses of the perfect crystal, for its volume, in our DFT code (1 atoms): 5 s on 8 vCPUs (AMD EPYC).", "PBEsol search for lower electronic states in our DFT code (64 atoms): 274 s on 16 vCPUs (Intel Xeon).", "RPBE stresses of the perfect crystal, for its volume, in our DFT code (1 atoms): 6 s on 8 vCPUs (AMD EPYC).", "RPBE search for lower electronic states in our DFT code (64 atoms): 508 s on 16 vCPUs (Intel Xeon).", "r²SCAN relaxation in our DFT code (216 atoms): 834 s on 16 vCPUs (Intel Xeon).", "r²SCAN residual resistivity in our DFT code, 3 runs (64 to 216 atoms): 33 to 632 s each on 16 vCPUs (AMD EPYC, Intel Xeon, Intel Xeon Platinum 8488C).", "PBEsol residual resistivity in our DFT code (216 atoms): 561 s on 16 vCPUs (Intel Xeon).", "RPBE residual resistivity in our DFT code (216 atoms): 257 s on 16 vCPUs (AMD EPYC).", "LAK stresses of the perfect crystal, for its volume, in our DFT code (1 atoms): 6 s on 8 vCPUs (AMD EPYC).", "LAK residual resistivity in our DFT code (216 atoms): 493 s on 16 vCPUs (Intel Xeon 6975P-C).", "r²SCAN single point on the perfect supercell in our DFT code, 2 runs (64 to 216 atoms): 12 to 35 s each on 16 vCPUs (AMD EPYC).", "PBEsol single point on the perfect supercell in our DFT code (216 atoms): 30 s on 16 vCPUs (AMD EPYC).", "RPBE single point on the perfect supercell in our DFT code (216 atoms): 32 s on 16 vCPUs (AMD EPYC).", "r²SCAN stresses of the perfect crystal, for its volume, in our DFT code (1 atoms): 7 s on 8 vCPUs (AMD EPYC)."]}